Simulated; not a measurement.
{"formula": "La5Ni5Cu2", "space_group": "C2/m", "property": "relaxed structure and formation energy", "method": {"name": "r²SCAN", "program": "dft", "known_error": "On alloys and other crystals with few anions or none in our tests, it missed measured formation enthalpies by 0.05 eV per atom and volumes by 1.5% on average. Its competing phases and elements may have used any of our builds. Put on one zero, their energies agreed within 0.13 meV per atom in nine of ten, but about one magnetic run in fifty ended in another state."}, "notes": ["A learned potential took the relaxation's first steps, and DFT finished it. No distortion of lower symmetry was looked for, except any that an order of spins or orbitals brings, so the crystal may be unstable against one.", "The hull is built from a list of measured and predicted phases of these elements, in the same method. Most of those were relaxed by a learned potential and then loosely by DFT, which in a few left the potential's cell as it was.", "In our tests the cohesive energies of 22 transition metals missed by 0.4 eV per atom on average, and a compound carries its elements' errors in proportion.", "The states at the Fermi level are averaged over about 0.1 eV.", "A label such as La1 counts that element's sites, in the structure's order.", "The formation energy is relative to double hcp La, ferromagnetic fcc Ni and fcc Cu.", "Our list of phases has no other structure of this formula, so none was compared."], "values": {"formation_energy_eV_per_atom": -0.205, "energy_above_hull_meV_per_atom": 44, "cohesive_energy_eV_per_atom": 4.43, "band_gap_eV": 0.0, "states_at_fermi_level_per_eV_per_atom": 0.7, "unenhanced_sommerfeld_coefficient_mJ_per_K2_per_mol_of_atoms": 1.66, "density_g_per_cm3": 7.32, "volume_Å3_per_atom": 21.08, "magnetic_order": "none", "dimensions_of_bonding": 3, "is_polar": false, "nearest_neighbours_Å": {"Ni–Cu": 2.47, "Ni–Ni": 2.54, "La–Ni": 2.84}, "neighbours": {"La1": "6 Ni (4 at 2.94 and 2 at 3.52 Å) and 4 Cu at 3.09 Å", "La2": "7 Ni at 2.88 to 3.28 Å, 3 Cu (2 at 3.01 and 1 at 3.16 Å) and 1 La at 3.39 Å", "La3": "7 Ni at 2.84 to 3.52 Å, 1 Cu at 2.98 Å and 6 La at 3.39 to 3.88 Å", "Ni1": "2 Ni at 2.54 Å (180° apart) and 4 La at 2.88 Å", "Ni2": "2 Cu at 2.47 Å, 1 Ni at 2.54 Å and 6 La (4 at 2.84 to 2.90 and 2 at 3.28 to 3.52 Å)", "Ni3": "1 Cu at 2.50 Å and 7 La (4 at 2.94, 2 at 3.19 and 1 at 3.20 Å)", "Cu": "3 Ni (2 at 2.47 and 1 at 2.50 Å) and 6 La at 2.98 to 3.16 Å"}, "shortest_distances_of_other_pairs_Å": {"Cu–Cu": 3.88}, "lowest_mixture_of_other_formulas": [{"formula": "LaNi", "space_group": "Cmcm", "share_of_atoms": 0.537, "formation_energy_eV_per_atom": -0.264, "structure_is_from": "the Materials Project"}, {"formula": "LaCu2", "space_group": "P6/mmm", "share_of_atoms": 0.25, "formation_energy_eV_per_atom": -0.195, "structure_is_from": "the Materials Project"}, {"formula": "La7Ni16", "space_group": "I-42m", "share_of_atoms": 0.213, "formation_energy_eV_per_atom": -0.278, "structure_is_from": "the Materials Project"}], "energy_above_that_mixture_meV_per_atom": 44}, "structure": {"cell": {"a": 14.595, "b": 3.883, "c": 11.241, "beta": 127.42}, "sites": [["La", "2a", 0, 0, 0], ["La", "4i", 0.1007, 0, 0.4207], ["La", "4i", 0.1911, 0, 0.8225], ["Ni", "2d", 0, 0.5, 0.5], ["Ni", "4i", 0.2815, 0, 0.3387], ["Ni", "4i", 0.4411, 0, 0.1407], ["Cu", "4i", 0.3473, 0, 0.7356]], "relaxed_in": "r²SCAN", "before_relaxation": {"source": "a calculated one from the Alexandria database", "space_group": "C2/m", "cell": {"a": 14.743, "b": 3.945, "c": 11.253, "beta": 128.3}, "sites": [["La", "2a", 0, 0, 0], ["La", "4i", 0.1006, 0, 0.4206], ["La", "4i", 0.1944, 0, 0.8234], ["Ni", "2d", 0, 0.5, 0.5], ["Ni", "4i", 0.2784, 0, 0.3373], ["Ni", "4i", 0.4377, 0, 0.1407], ["Cu", "4i", 0.3497, 0, 0.736]]}}, "notes_on_the_results": {"notes": ["The relaxed crystal is itself among the listed phases, one from Alexandria.", "No lower state came from starting with parallel or opposed spins."]}, "run_times": {"relaxation_and_ground_state": ["The learned potential PET-OMat, first guess at the structure, which DFT may not use (12 atoms): 9 s on 4 vCPUs (AMD EPYC).", "r²SCAN single point, 5 runs (12 atoms): from 16 s (135 k-points, light settings) to 31 s (160 k-points, light settings) on 4 vCPUs (AMD EPYC), summing to 2.1 min.", "r²SCAN single point, 9 runs: from 13 s (12 atoms, 135 k-points, spin-polarised, light settings) to 48 s (24 atoms, 80 k-points, spin-polarised, light settings) on 16 vCPUs (AMD EPYC), summing to 3.6 min.", "r²SCAN relaxation (12 atoms, 180 k-points, 6 steps): 25 s on 16 vCPUs (AMD EPYC).", "r²SCAN single point with band energies (12 atoms, 180 k-points, bands at 239 k-points): 32 s on 16 vCPUs (AMD EPYC).", "Together these used 82 vCPU-minutes."]}}